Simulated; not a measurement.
{"formula": "Ga", "space_group": "Cmcm", "property": "Bader charges", "method": {"name": "r²SCAN, with Bader's analysis of the density", "program": "our DFT code", "known_error": "In our tests on over 100 crystals, our DFT code's and VASP's mean charges of an element differed by 0.01 e in the median, and by about 0.3 e at most, in perchlorates, where our DFT code's match a calculation with all the electrons."}, "notes": ["Sites are numbered by element in the order of the structure's list, and are given only where an element's atoms differ by 0.05 e or more.", "A Bader charge is not an oxidation state: in a salt it's usually smaller, and in an alloy it also counts how the atoms share the space.", "Our own script averages the atoms' charges, and gives any maximum of the density on a bond between two like atoms of a non-metal or metalloid to those atoms.", "Electrons between the atoms, as in an electride, count as an atom's unless the density has a maximum there.", "The remaining notes are on the crystal's structure and ground state.", "A real form can lie above another if it is made at high pressure or temperature. DFT can also misrank two forms, as r²SCAN puts rutile above anatase, and hcp Co above bcc."], "caution": "The crystal's structure or ground state is in some doubt; see the notes after the results.", "structure": {"cell": {"a": 10.5, "b": 13.563, "c": 5.126}, "sites": [["Ga", "4c", 0, -0.0132, 0.25], ["Ga", "4c", 0, 0.7848, 0.25], ["Ga", "8f", 0, 0.3938, 0.0006], ["Ga", "8g", 0.1259, 0.2093, 0.25], ["Ga", "8g", 0.2261, 0.5522, 0.25], ["Ga", "8g", 0.2277, 0.8622, 0.25]], "relaxed_in": "r²SCAN", "starting_structure": "a measured one from the Crystallography Open Database"}, "values": {"mean_charges_e": {"Ga": 0.0}, "charges_of_unlike_sites_e": {"Ga1": 0.09, "Ga2": -0.11, "Ga3": 0.04, "Ga4": 0.03, "Ga5": -0.02, "Ga6": -0.04}, "mean_basin_volumes_Å3": {"Ga": 18.3}}, "ground_state": {"method": "r²SCAN", "program": "our DFT code", "energy_above_hull_meV_per_atom": 83, "magnetic_order": "none"}, "notes_on_the_results": {"notes": ["The remaining notes are on the crystal's structure and ground state.", "Another structure of this formula, a measured one (COD 9008085) in space group Cmce, lies 82 meV per atom below the crystal."]}, "run_times": {"this_property": ["Our DFT code, r²SCAN single point with Bader charges (20 atoms, 240 k-points): 16 s on 16 vCPUs (AMD EPYC)."]}}